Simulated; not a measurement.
{"formula": "SrLaCuSi3", "space_group": "Fmmm", "property": "orbital make-up of the electronic states", "method": {"name": "r²SCAN, with Löwdin's projections of the states", "program": "our DFT code", "known_error": "In our tests on 61 crystals, our DFT code and VASP agreed within 0.05 eV on a centre and 1 point on a share nine times in ten, but another choice of orbitals often changes a share by 10 to 60% of itself, and typically moves a centre by 0.1 eV, or by 0.3 for an early metal's d and 0.7 for a metal's p."}, "notes": ["Our DFT code projects the states on free atoms' orbitals, made orthogonal by Löwdin's method, and our own script averages over energy, so counts and shares are approximate.", "A shell's centre is the mean energy of the middle 80% of its filled states, over all its element's atoms, and its marks are the means around their 10% and 90% points. Its count includes its share of the bonds, so a formally empty shell has one too.", "Energies are from the Fermi level, and states are counted down to −12 eV, or −17 for La 5d and Si 3p. A shell may have gaps between its marks, so its centre is a mean and needn't be a level. Weight in a distant band can pull a mark far out, and the centre too.", "Densities of states are of both spins, and are converged to about 5%, except beside narrow peaks and in dips. Those at the Fermi level are averaged over about 0.1 eV, so beside a steep edge they take in its tail.", "The rest of the states lies in shells that aren't named, such as most elements' outer s, or in no orbital, as between the atoms. Most metals' empty p shells aren't projected on, so their neighbours' counts and shares take in part of that weight.", "The empty d shell of Sr is projected on for the shares, and not for the counts.", "The d shells of Sr and La are wide enough to take in part of the neighbours' states, so their weight in the filled states and at the Fermi level can be too high.", "The f shell of La is empty in the free atom, so its count is mixed in from other states, and its weight in the filled states and at the Fermi level depends much on the projection."], "structure": {"cell": {"a": 8.2, "b": 9.099, "c": 14.149}, "sites": [["Sr", "8h", 0, 0.2458, 0], ["La", "8f", 0.25, 0.25, 0.25], ["Cu", "8i", 0, 0, 0.334], ["Si", "8i", 0, 0, 0.1705], ["Si", "16n", 0.2459, 0, 0.4143]], "relaxed_in": "r²SCAN", "starting_structure": "a calculated one from the Open Quantum Materials Database"}, "values": {"filled_shells": {"La 5d": {"electrons_per_atom": 2.3, "centre_eV": -2.14, "lower_mark_eV": -7.0, "upper_mark_eV": -0.2}, "La 4f": {"electrons_per_atom": 0.1, "centre_eV": -2.04, "lower_mark_eV": -5.3, "upper_mark_eV": -0.3}, "Cu 3d": {"electrons_per_atom": 9.7, "centre_eV": -3.54, "lower_mark_eV": -4.3, "upper_mark_eV": -2.6}, "Si 3p": {"electrons_per_atom": 3.2, "centre_eV": -2.86, "lower_mark_eV": -6.6, "upper_mark_eV": -0.8}}, "states_at_the_fermi_level_per_eV_per_atom": 0.41, "mean_states_per_eV_per_atom_in_ranges_from_the_fermi_level": {"−1.5 to 0 eV": 0.44, "−0.3 to 0 eV": 0.45, "0 to 0.3 eV": 0.32, "0 to 1.5 eV": 0.37}, "shares_at_the_fermi_level_percent": {"La 5d": 45, "Si 3p": 25, "Sr 4d": 15, "Cu 3d": 4, "La 4f": 2, "the rest": 9}, "states_at_the_fermi_level_per_eV_per_atom_of_its_element": {"Sr 4d": 0.37, "La 5d": 1.09, "La 4f": 0.055, "Cu 3d": 0.1, "Si 3p": 0.2}}, "ground_state": {"method": "r²SCAN", "program": "our DFT code", "energy_above_hull_meV_per_atom": 27, "magnetic_order": "none"}, "notes_on_the_results": {"notes": ["Within 1.5 eV of the Fermi level the density of states, per eV and atom and averaged over about 0.1 eV, is highest (0.78) at the upper end of that range. Within 1.5 eV of the Fermi level it is lowest (0.22) at −0.45 eV.", "The remaining notes are on the crystal's structure and ground state.", "Another structure of this formula, one from OQMD in space group Fmmm too but with its atoms arranged differently, lies 16 meV per atom below the crystal."]}, "run_times": {"this_property": ["Our DFT code, r²SCAN single point with density of states, 2 runs (12 atoms, 7×7×7 k-mesh, 12×12×12 k-mesh for the density of states): 34 to 51 s each on 16 vCPUs.", "Of these, the runs added for the analysis of the shells (methods run: r²SCAN) used 9.1 vCPU-minutes.", "Of these, the runs added for the analysis of the Fermi level (methods run: r²SCAN) used 14 vCPU-minutes.", "A calculation may also rest on runs that weren't added for it."]}}